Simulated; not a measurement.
{"formula": "YNi2In3", "space_group": "Cmcm", "property": "optical response and colour of a metal", "method": {"name": "r²SCAN", "program": "dft", "known_error": "In our tests on 21 metals, its reflectance near 633 nm missed the measured one by 4 percentage points in the median, but by 19 to 28 in copper, TiN and AuAl₂, and in an earlier test by 38 in VN."}, "notes": ["The spectrum is that of independent particles, without local fields or spin–orbit coupling. The free electrons' damping isn't calculated, but taken as 0.1 eV. The transitions between bands are smeared by 0.1 eV, and their lifetimes, which would smooth peaks and dips, are left out.", "A reflectance is a flat surface's at normal incidence, and the colour is that of its mirror reflection in daylight. They and ε are means over polarisations. The film is free-standing and has that mean ε, and the sunlight is AM1.5G. The sphere is far smaller than the wavelength, and a value for a range is a mean over photon energy.", "The lowest plasmon is taken as the first energy at which ε₁ rises through zero with an ε₂ under 2, or under 5 if that zero is sharp. The strongest peak of energy loss can lie far higher. Over 8 eV ε₁ often grazes zero, so the plasmon can be many eV wide, and another zero could have counted. Its energy hasn't been tested against measurement."], "caution": "The crystal's structure or ground state is in some doubt; see the notes after the results.", "values": {"unscreened_plasma_energy_of_free_electrons_eV": 3.77, "least_unscreened_plasma_energy_over_polarisations_eV": 3.38, "polarisation_of_plasmon_and_onset": "along a", "lowest_plasmon_eV": 12.8, "interband_onset_eV": null, "reflectance_percent": {"450 nm": 53, "550 nm": 53, "633 nm": 55, "650 nm": 56}, "permittivity_at_633_nm": {"ε1": -1.7, "ε2": 18}, "interband_ε2": {"0.5 eV": 42, "0.75 eV": 41, "1 eV": 45, "1.25 eV": 35, "1.5 eV": 28, "2 eV": 17, "3 eV": 15, "5 eV": 8.0}, "plasmonic_quality_−ε1/ε2_at_633_nm": 0.09, "colour_CIELAB": {"L*": 78, "a*": 0, "b*": 0, "C*": 0}, "sunlight_absorbed_by_an_opaque_piece_percent": 41, "daylight_through_a_10_nm_film_percent": 24, "width_of_hyperbolic_range_eV": 0.0, "absorption_of_a_small_sphere_in_water_um2_per_um3": {"400 to 700 nm": 15, "700 to 1350 nm": 4.6}, "mean_interband_ε2_from_800_to_2500_nm": 38}, "structure": {"cell": {"a": 9.384, "b": 8.698, "c": 5.622}, "sites": [["Y", "4c", 0, 0.1054, 0.25], ["Ni", "8e", 0.2634, 0, 0], ["In", "4c", 0, 0.468, 0.25], ["In", "8g", 0.1709, 0.767, 0.25]], "relaxed_in": "r²SCAN", "starting_structure": "a guess, made by putting other elements into a known structure and scaling its cell"}, "ground_state": {"method": "r²SCAN", "program": "dft", "energy_above_hull_meV_per_atom": 92, "magnetic_order": "none"}, "notes_on_the_results": {"notes": ["The free electrons' plasma energy is 3.77 eV (4.3 along a, 3.6 along b and 3.4 along c). The plasmon is given for light polarised along a, where the crystal conducts best. With the transitions between bands, the lowest plasmon lies at 12.80 eV, where that polarisation's ε₁ rises through zero and ε₂, with the free electrons' part, is 0.50.", "Up to 8 eV, the mean ε₂ of the transitions between bands has a local peak of 49 at 0.9 eV. For light polarised along a, the ε₂ of the transitions between bands is already over 1 at 0.3 eV, the lowest energy that is looked at, so no onset is given. A clear window, in which it stays under 1 just above the plasmon, is looked for only where the plasmon lies under 5 eV.", "At 633 nm, by axis, ε is −7.5 + 16i along a, 0.31 + 21i along b and 2.2 + 17i along c. Depending on the polarisation, it reflects 61% along a, 54% along b and 49% along c, a contrast of 12 points.", "The absorption of a small sphere of it in water has no strong, clear peak between 0.5 and 5 eV, but rises to 66 μm² per μm³ by 5 eV. The sphere's plasmon needs ε₁ near −3.5 and a small ε₂.", "From 1.71 eV to 2.67 eV, ε₁ is negative for one polarisation and positive for another, and that is the widest of several such stretches. But to count as hyperbolic it has to be larger in size than ε₂ in both, and no such range is 0.05 eV wide. Within that stretch it comes nearest at 2.08 eV, where ε is −4.8 + 15i along a, 1.0 + 21i along b and 5.6 + 17i along c.", "The remaining notes are on the crystal's structure and ground state.", "The crystal's relaxation moved far from the starting structure.", "Another structure of this formula, one built by analogy with a form of YNi₂Al₃, in space group P6/mmm, lies 8 meV per atom below the crystal."]}, "run_times": {"this_property": ["r²SCAN single point with independent-particle optics (12 atoms, 250 k-points, 185 bands, k·p interpolation between the k-points): 2.8 min on 4 vCPUs (Intel Xeon)."]}}